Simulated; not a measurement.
{"material": "amorphous SiO₂/largely crystalline HfO₂ with an oxide layer of Li, at 3.6×10¹⁴ cations/cm²", "family": "thinner and thicker dipole layers between amorphous silica and largely crystalline hafnia", "design": {"dopant": "Li", "codopant": null, "share": 50, "cations": 4}, "added_cations_1e14_per_cm2": {"Li": 3.63}, "method": "Learned potentials made this structure. NEP89 quenched the two films, and PET-MAD relaxed them, and then, with every mass set to 25 u, melted the middle of the stack at 5000 K, held it at 3200 K for 4.5 ps, cooled it to 1400 K in 9 ps and then to 100 K, and relaxed it. r²SCAN at 500 eV (PAW, Γ point, dipole correction) then relaxed it for up to 12 steps, towards 0.12 eV/Å. Atoms tagged 0 stayed where the potentials put them, and those tagged 2 moved as one body. The undoped stacks' and crystalline oxides' values were calculated beforehand in the DFT code, with the same PAW files. A threshold shift is the vacuum step of a blank, which is the same stack with a layer of HfO₂, less this stack's. The blank's layer has as many cations as this one. What HSE06 adds to the blank is taken from a blank with eight. No cell was tested for whether bonds still join the silica to the hafnia.", "check_against_measurements": "At this dose the method failed its check. With La, Al and Y, mean shifts from the blank were 0.165 V off, where predicting no shift gives 0.166, though the three came out in the measured order. From the stack with no layer, which wasn't the check's zero, they were 0.05 V off. The measured values were interpolated or scaled from other doses, and the other elements and quantities are unchecked at this one. No measured shift was compared for Li.", "limits": "There is no silicon channel, gate metal or fixed charge, and the layer was put at the interface by hand. The potentials have no explicit long-range electrostatics. PET-MAD's energies favour large dipoles more than r²SCAN's do, so it probably exaggerates differences between layers. The slab's free faces can set its gap. The melt's height is fixed by an assumed volume for each oxide, which the added thickness mostly repeats.", "note": "This is one small glass. Its step scatters from glass to glass by 0.6 to 1.2 V, depending on the layer, so only the mean of many is a prediction. A state's shares are as the DFT code divides it among the atoms, and another division would give other shares.", "zero_of_the_shifts": "The blank only adds HfO₂ to HfO₂, which should shift nothing, yet its vacuum step lies 0.21 ± 0.05 V from that of the stack with no layer, for an unknown cause. So the zero of these shifts is unsure by about that much, and those from the blank were mostly more negative than the measured ones.", "threshold_shift_of_all_cells_V": {"mean": -0.721, "standard_error": 0.085, "cells": 127, "mean_from_the_stack_with_no_layer": -0.509}, "r2SCAN": {"vacuum_step_hafnia_less_silica_eV": -1.335, "slab_gap_eV": 4.272, "highest_filled_state_shares": {"Si": 0.02, "O": 0.94, "Hf": 0.02, "Li": 0.01}, "lowest_empty_state_shares": {"Si": 0.0, "O": 0.39, "Hf": 0.59, "Li": 0.01}, "threshold_shift_V": -0.243, "largest_force_left_eV_per_angstrom": 0.085, "dopants": {"Li": {"effective_coordination_number": 3.44, "oxygen_bond_angstrom": 2.021, "share_of_its_oxygens_on_Si": 0.47, "share_of_its_oxygens_on_Hf": 0.87}}, "Si_O_Si_bridges": 40, "oxygens_on_one_Si": 16, "O_O_bonds": 0}, "structure_from_the_learned_potentials": {"cell_angstrom": [10.5, 10.5, 27.0], "elements": "Si O O O O Si O Si O O O O O O O O Si O O O O Si Si O Si Si Si Si O O O O O O O O O Si O O O Si Si O O O Si O Si Si Si Si O O Si O O O O O O O Si Si O O Si Si O Si O O O O O O O Hf O O O O O O Hf Hf Hf Hf Hf Hf Hf O O Hf Hf Hf Hf Hf Hf Hf Hf Hf Hf O O O O O Hf O O O Hf O O Hf O O O O O O O O O O O O O Hf O O Hf O O O O O Hf O O O O O Li Li Li O O Li", "tags": "000001100110010111111111100010001000000110111110011101001001010011111110221112121112121112222121111112212212211121221112221222122211222211122112111111", "positions_angstrom": [[9.438, 1.567, 7.35], [3.667, 6.087, 7.509], [10.252, 8.343, 5.729], [7.912, 2.169, 7.503], [0.241, 3.894, 8.631], [10.41, 8.947, 11.581], [6.632, 3.276, 11.16], [0.986, 3.529, 7.258], [6.335, 0.138, 7.264], [7.048, 5.812, 11.277], [4.076, 2.54, 11.315], [3.45, 8.221, 9.033], [4.907, 9.695, 5.372], [2.142, 3.74, 13.885], [9.073, 8.654, 8.229], [9.812, 2.488, 15.432], [3.46, 4.491, 14.475], [6.081, 0.818, 11.761], [9.38, 7.967, 10.848], [8.397, 5.318, 15.585], [6.354, 6.268, 14.262], [6.19, 6.964, 10.58], [6.702, 0.716, 13.259], [0.481, 6.334, 13.319], [10.177, 4.972, 9.748], [6.342, 1.71, 7.62], [2.511, 9.424, 8.443], [1.383, 8.343, 5.933], [1.32, 8.131, 11.585], [2.467, 2.821, 7.38], [5.47, 8.047, 7.313], [5.261, 2.635, 6.803], [8.013, 1.686, 13.47], [9.355, 0.16, 6.569], [1.267, 4.969, 6.584], [10.402, 2.577, 6.494], [9.43, 6.233, 8.969], [3.481, 10.419, 5.784], [10.253, 1.352, 8.744], [1.908, 10.378, 9.539], [5.195, 6.311, 9.469], [2.72, 5.62, 6.263], [1.414, 6.51, 11.968], [9.078, 4.229, 10.71], [5.817, 1.787, 9.213], [5.329, 7.729, 11.683], [9.517, 1.562, 14.099], [7.583, 8.795, 5.984], [6.082, 9.27, 6.449], [5.557, 2.097, 10.815], [7.186, 4.928, 14.524], [8.768, 7.638, 9.41], [2.229, 6.995, 5.499], [1.341, 2.085, 10.776], [9.071, 9.065, 6.64], [2.196, 9.582, 5.214], [0.218, 1.694, 13.102], [1.453, 8.596, 7.539], [3.56, 4.339, 5.596], [7.183, 7.822, 9.648], [3.37, 10.364, 7.425], [10.313, 10.385, 10.891], [4.518, 7.212, 8.322], [3.714, 2.834, 6.283], [7.289, 9.716, 13.584], [7.96, 4.396, 13.187], [8.741, 9.285, 14.177], [7.711, 4.377, 11.574], [4.629, 4.533, 13.384], [0.689, 0.882, 9.97], [0.837, 5.576, 10.732], [3.457, 1.497, 5.353], [0.337, 9.81, 19.759], [3.841, 2.036, 19.968], [3.727, 3.646, 15.924], [9.896, 9.158, 13.073], [7.175, 1.031, 16.799], [7.34, 0.564, 21.348], [5.459, 3.147, 18.064], [7.336, 9.81, 19.761], [6.584, 3.76, 15.514], [4.282, 0.693, 16.639], [1.933, 3.549, 17.966], [5.588, 6.971, 21.779], [5.652, 2.146, 16.307], [3.839, 0.562, 21.347], [7.666, 4.845, 17.597], [9.122, 1.322, 17.066], [0.648, 9.436, 17.129], [2.088, 8.401, 20.244], [9.089, 3.154, 20.264], [9.087, 4.528, 21.733], [2.09, 1.714, 21.783], [10.066, 6.387, 15.069], [5.589, 8.401, 20.244], [1.449, 2.777, 16.043], [3.632, 10.438, 14.595], [2.186, 2.014, 12.582], [4.626, 6.795, 13.417], [4.098, 4.843, 17.678], [3.867, 9.59, 17.706], [7.338, 5.82, 21.358], [3.838, 5.821, 21.358], [5.503, 8.686, 18.063], [9.088, 6.97, 21.779], [5.587, 9.775, 21.711], [8.788, 7.961, 15.032], [2.086, 4.528, 21.732], [5.589, 3.153, 20.264], [2.607, 6.161, 17.754], [3.354, 6.042, 14.978], [2.563, 9.343, 15.992], [0.338, 5.82, 21.357], [5.84, 5.716, 17.574], [3.836, 4.561, 19.779], [0.339, 0.564, 21.347], [0.751, 1.021, 17.029], [8.865, 3.087, 18.06], [2.313, 1.462, 14.812], [0.337, 4.562, 19.777], [5.588, 4.529, 21.732], [7.339, 4.563, 19.778], [2.091, 8.739, 18.266], [0.339, 2.039, 19.968], [9.091, 9.773, 21.712], [2.087, 6.97, 21.777], [3.028, 0.236, 12.692], [3.838, 7.284, 19.962], [0.337, 7.284, 19.96], [9.089, 8.4, 20.244], [9.214, 5.941, 18.008], [0.598, 4.758, 16.037], [2.09, 3.153, 20.264], [9.089, 1.713, 21.786], [7.338, 7.284, 19.961], [7.34, 2.038, 19.969], [9.351, 0.121, 15.002], [5.503, 1.058, 14.346], [0.738, 5.467, 17.888], [5.591, 1.713, 21.786], [2.089, 9.776, 21.712], [4.225, 8.639, 13.961], [9.242, 9.84, 17.626], [3.834, 9.809, 19.759], [7.197, 9.69, 17.837], [3.982, 4.456, 11.579], [3.942, 9.222, 11.87], [2.981, 6.199, 12.16], [0.538, 7.432, 16.48], [2.49, 7.272, 16.087]]}, "structure_after_r2SCAN": {"cell_angstrom": [10.5, 10.5, 27.0], "elements": "Si O O O O Si O Si O O O O O O O O Si O O O O Si Si O Si Si Si Si O O O O O O O O O Si O O O Si Si O O O Si O Si Si Si Si O O Si O O O O O O O Si Si O O Si Si O Si O O O O O O O Hf O O O O O O Hf Hf Hf Hf Hf Hf Hf O O Hf Hf Hf Hf Hf Hf Hf Hf Hf Hf O O O O O Hf O O O Hf O O Hf O O O O O O O O O O O O O Hf O O Hf O O O O O Hf O O O O O Li Li Li O O Li", "tags": "000001100110010111111111100010001000000110111110011101001001010011111110221112121112121112222121111112212212211121221112221222122211222211122112111111", "positions_angstrom": [[9.438, 1.567, 7.35], [3.667, 6.087, 7.509], [10.252, 8.343, 5.729], [7.912, 2.169, 7.503], [0.241, 3.894, 8.631], [10.549, 8.906, 11.524], [6.69, 3.279, 11.054], [0.986, 3.529, 7.258], [6.335, 0.138, 7.264], [7.062, 5.808, 11.281], [4.214, 2.385, 11.35], [3.45, 8.221, 9.033], [4.907, 9.695, 5.372], [2.441, 3.594, 13.662], [9.073, 8.654, 8.229], [10.06, 2.364, 15.302], [3.734, 4.33, 14.319], [6.357, 0.761, 11.619], [9.468, 7.945, 10.845], [8.673, 5.172, 15.455], [6.597, 6.164, 14.246], [6.218, 6.98, 10.588], [6.973, 0.592, 13.105], [0.656, 6.289, 13.222], [10.223, 4.993, 9.722], [6.342, 1.71, 7.62], [2.511, 9.424, 8.443], [1.383, 8.343, 5.933], [1.476, 8.099, 11.431], [2.467, 2.821, 7.38], [5.47, 8.047, 7.313], [5.261, 2.635, 6.803], [8.26, 1.586, 13.329], [9.355, 0.16, 6.569], [1.267, 4.969, 6.584], [10.402, 2.577, 6.494], [9.43, 6.233, 8.969], [3.481, 10.419, 5.784], [10.253, 1.352, 8.744], [1.919, 10.353, 9.553], [5.229, 6.338, 9.464], [2.72, 5.62, 6.263], [1.57, 6.468, 11.877], [9.132, 4.244, 10.663], [5.823, 1.762, 9.182], [5.357, 7.753, 11.687], [9.744, 1.436, 13.991], [7.583, 8.795, 5.984], [6.082, 9.27, 6.449], [5.696, 2.026, 10.786], [7.418, 4.809, 14.446], [8.8, 7.644, 9.421], [2.229, 6.995, 5.499], [1.445, 2.056, 10.738], [9.071, 9.065, 6.64], [2.196, 9.582, 5.214], [0.485, 1.469, 13.047], [1.453, 8.596, 7.539], [3.56, 4.339, 5.596], [7.227, 7.848, 9.691], [3.37, 10.364, 7.425], [10.351, 10.358, 10.875], [4.518, 7.212, 8.322], [3.714, 2.834, 6.283], [7.58, 9.592, 13.387], [8.114, 4.3, 13.076], [8.98, 9.157, 14.098], [7.762, 4.37, 11.502], [4.902, 4.484, 13.23], [0.706, 0.888, 9.963], [0.941, 5.578, 10.641], [3.457, 1.497, 5.353], [0.724, 9.576, 19.561], [4.228, 1.802, 19.77], [4.049, 3.459, 15.73], [10.21, 9.034, 13.072], [7.456, 0.854, 16.66], [7.727, 0.33, 21.15], [5.796, 2.952, 17.891], [7.723, 9.576, 19.563], [6.867, 3.599, 15.399], [4.591, 0.482, 16.497], [2.288, 3.346, 17.777], [5.975, 6.737, 21.581], [5.942, 1.947, 16.14], [4.226, 0.329, 21.149], [7.997, 4.645, 17.447], [9.405, 1.125, 16.91], [1.006, 9.292, 17.072], [2.475, 8.168, 20.046], [9.476, 2.921, 20.066], [9.474, 4.295, 21.535], [2.476, 1.48, 21.585], [10.311, 6.283, 15.002], [5.976, 8.167, 20.046], [1.717, 2.61, 15.899], [3.901, 10.251, 14.447], [2.434, 1.809, 12.489], [4.883, 6.72, 13.427], [4.43, 4.649, 17.493], [4.258, 9.323, 17.49], [7.724, 5.587, 21.16], [4.225, 5.587, 21.16], [5.899, 8.464, 17.883], [9.474, 6.736, 21.581], [5.974, 9.541, 21.513], [8.998, 7.839, 14.967], [2.473, 4.295, 21.534], [5.976, 2.919, 20.066], [2.94, 5.962, 17.62], [3.576, 5.853, 14.881], [2.701, 9.29, 15.83], [0.725, 5.586, 21.159], [6.17, 5.522, 17.436], [4.223, 4.327, 19.581], [0.726, 0.33, 21.149], [1.029, 0.885, 16.874], [9.226, 2.906, 17.893], [2.663, 1.357, 14.665], [0.724, 4.328, 19.579], [5.975, 4.295, 21.534], [7.726, 4.329, 19.58], [2.509, 8.493, 18.08], [0.726, 1.805, 19.77], [9.478, 9.54, 21.514], [2.474, 6.736, 21.579], [3.21, -0.06, 12.574], [4.225, 7.05, 19.764], [0.724, 7.05, 19.762], [9.476, 8.166, 20.046], [9.546, 5.761, 17.842], [0.889, 4.606, 15.877], [2.477, 2.919, 20.066], [9.476, 1.479, 21.588], [7.725, 7.05, 19.763], [7.727, 1.805, 19.771], [9.525, 0.016, 14.912], [5.772, 0.903, 14.186], [1.07, 5.287, 17.729], [5.978, 1.479, 21.588], [2.476, 9.542, 21.514], [4.654, 8.414, 14.366], [9.562, 9.673, 17.501], [4.22, 9.575, 19.561], [7.571, 9.433, 17.616], [4.05, 4.378, 11.539], [3.449, 8.844, 11.387], [3.137, 6.205, 12.091], [0.831, 7.28, 16.396], [2.759, 7.135, 15.944]]}, "run_times": ["melt and quench of 2 cells with the learned potential PET-MAD, 64 runs (150 atoms): 2,123 to 4,184 s each on 4 vCPUs (AMD EPYC, Intel Xeon).", "r²SCAN relaxation, 127 runs (150 atoms): 63 to 584 s each on 16 vCPUs (AMD EPYC, Intel Xeon).", "HSE06 single point, 4 runs (150 atoms): 293 to 664 s each on 16 vCPUs (AMD EPYC)."]}